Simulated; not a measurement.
{"formula": "Sr4BiAsO", "space_group": "I4mm", "property": "lattice thermal conductivity", "of": {"temperature_K": 600}, "method": {"name": "the phonons' Boltzmann equation with three-phonon, four-phonon and isotope scattering, and wave-like tunnelling between branches, on forces from r²SCAN+rVV10", "program": "The DFT code, phono3py 4.13 and FourPhonon 1.3, with our own scripts for the force constants", "known_error": "In our test of r²SCAN near 300 K on 7 crystals with such strongly damped phonons, it was typically a factor of 1.4 from the measured value, and mostly too low."}, "notes": ["Bi and As are ordered here on sites with like surroundings, over which a real sample may mix them at random. The conductivity is the ordered model's. Scattering by disorder is left out, so the disordered alloy's may be several times lower, above all where it mixes unlike masses.", "The conductivity is a mean over directions, for the perfect lattice as it is at 0 K, whether or not that survives to this temperature.", "The force constants were fitted to the forces in 148 randomly displaced supercells, with Born charges found by perturbation theory with r²SCAN.", "The strongest bonds set the cubic forces' share, which says little of a loosely held atom.", "The carriers' medians are weighted by the heat that each mode carries, and that of the free path needn't be the product of the other two. These medians follow whichever modes still carry the heat, so more scattering can raise them.", "Branches are counted from the lowest at each wavevector.", "The phonons' mesh has 1,350 wavevectors, and a listed mode's share of the heat is that of all its equivalent wavevectors together. The modes nearest Γ also stand for the longer waves that the mesh misses, so their shares, and those of the lowest frequencies, depend on the mesh. The four-phonon rates are sampled at random, so the lifetime and share of a mode that is scattered mostly that way can be far off.", "Tunnelling between branches is in the conductivity, and is left out of the shares of the heat and of the medians.", "An element's sites are numbered in the order in which the structure lists them.", "Wavevectors q are in the reciprocal axes of the conventional cell.", "The vibrations are calculated without spin–orbit coupling, which can shift them with such heavy atoms.", "The remaining notes are on the crystal's structure and ground state.", "Without spin–orbit coupling, the gap in r²SCAN+rVV10 of a compound of Pb, Bi or Po can be far wider than the real one, as it is in PbTe and Bi₂Te₃.", "With spin–orbit coupling a gap in r²SCAN+rVV10 is usually too narrow, so it needn't be nearer the real one than the gap without."], "caution": "Some of these results are doubtful; see the notes after them.", "values": {"conductivity_W_per_m_K": 0.97, "conductivity_by_axis_W_per_m_K": {"a": 1.1, "b": 1.1, "c": 0.8}, "isotopically_pure_conductivity_W_per_m_K": 0.97, "conductivity_in_100_nm_grains_W_per_m_K": 0.81, "conductivity_by_axis_within_one_100_nm_grain_W_per_m_K": {"a": 0.9, "b": 0.9, "c": 0.64}, "frequency_below_which_heat_is_carried_in_100_nm_grains_cm-1": {"50%": 48, "90%": 326}, "percent_of_heat_by_the_lowest_three_branches_in_100_nm_grains": 56, "lattice_thermal_diffusivity_mm2_per_s": 0.7, "isochoric_heat_capacity_MJ_per_m3_K": 1.39, "heat_carriers": {"median_free_path_nm": 10, "median_speed_km_per_s": 2.2, "median_lifetime_ps": 5.3, "percent_of_heat_capacity_that_carries_half_the_heat": 1.0}, "frequency_below_which_heat_is_carried_cm-1": {"50%": 37, "90%": 214}, "percent_of_heat_by_frequency_cm-1": {"0 to 50": 61, "50 to 100": 14, "100 to 150": 9, "150 to 200": 5, "200 to 250": 2, "250 to 300": 1, "300 to 350": 3, "350 to 400": 6}, "percent_of_heat_by_branch": {"1": 23, "2": 18, "3": 23, "4": 1, "5": 3, "6": 2, "7 to 21": 31}, "modes_that_carry_the_most_heat": [{"branch": 1, "at": "q = (1/15, 0, 0)", "equivalent_wavevectors": 4, "frequency_cm-1": 10, "speed_km_per_s": 2.3, "lifetime_ps": 80, "percent_of_heat": 4.8}, {"branch": 3, "at": "q = (1/15, 0, 1/3)", "equivalent_wavevectors": 8, "frequency_cm-1": 30, "speed_km_per_s": 3.6, "lifetime_ps": 13, "percent_of_heat": 4.5}, {"branch": 3, "at": "q = (1/15, 0, 0)", "equivalent_wavevectors": 4, "frequency_cm-1": 19, "speed_km_per_s": 4.0, "lifetime_ps": 21, "percent_of_heat": 3.8}, {"branch": 3, "at": "q = (0, 0, 1/3)", "equivalent_wavevectors": 2, "frequency_cm-1": 25, "speed_km_per_s": 3.8, "lifetime_ps": 19, "percent_of_heat": 2.4}, {"branch": 3, "at": "q = (1/15, 1/15, 1/3)", "equivalent_wavevectors": 8, "frequency_cm-1": 34, "speed_km_per_s": 3.5, "lifetime_ps": 8.8, "percent_of_heat": 2.4}, {"branch": 1, "at": "q = (1/15, 0, 1/3)", "equivalent_wavevectors": 8, "frequency_cm-1": 18, "speed_km_per_s": 2.3, "lifetime_ps": 17, "percent_of_heat": 2.2}, {"branch": 2, "at": "q = (1/15, 0, 1/3)", "equivalent_wavevectors": 8, "frequency_cm-1": 19, "speed_km_per_s": 2.3, "lifetime_ps": 15, "percent_of_heat": 2.0}, {"branch": 1, "at": "q = (1/15, 1/15, 0)", "equivalent_wavevectors": 4, "frequency_cm-1": 15, "speed_km_per_s": 2.3, "lifetime_ps": 36, "percent_of_heat": 1.9}], "heat_capacity_weighted_anharmonic_linewidth_percent_of_frequency": 7.3, "that_linewidth_without_four_phonon_scattering_percent": 4.4, "cubic_forces_at_classical_thermal_displacements_percent_of_harmonic": 24, "four_phonon_percent_of_heat_carrying_phonons_scattering": 18, "tunnelling_percent_of_conductivity": 17}, "structure": {"cell": {"a": 4.888, "c": 17.271}, "sites": [["Sr", "2a", 0, 0, 0], ["Sr", "2a", 0, 0, 0.3514], ["Sr", "4b", 0, 0.5, 0.1586], ["Bi", "2a", 0, 0, 0.8036], ["As", "2a", 0, 0, 0.5315], ["O", "2a", 0, 0, 0.143]], "relaxed_in": "r²SCAN+rVV10", "starting_structure": "a calculated one, made by putting other elements into a structure from the Materials Project or the Crystallography Open Database and relaxing it with the learned potential PET-OMat"}, "ground_state": {"method": "r²SCAN+rVV10", "program": "dft", "energy_above_hull_meV_per_atom": 0, "magnetic_order": "none"}, "notes_on_the_results": {"notes": ["The conductivity would be 24% higher without four-phonon scattering, and 2% lower in the relaxation-time approximation.", "Our own correction for the longest sound waves, which phono3py's mesh samples poorly, gives 10% of the conductivity.", "The grains' walls are taken to scatter every phonon. The conductivity in grains includes 0.16 W/(m K) of tunnelling, which was calculated again with the walls' scattering added to the modes' widths. The values by axis within one grain include tunnelling.", "Tunnelling isn't calculated again for the mean values without four-phonon scattering and with one isotope of each element, but is held at 0.16 W/(m K).", "By the fitted force constants, the lowest optical mode at Γ is 63 cm⁻¹, moving the atoms mostly perpendicular to c, with 49% of its kinetic energy on Bi and 44% on Sr (34% on Sr1); and the lowest mode of the waves that double the cell, at the zone-boundary point q = (0, 0, 1), is 34 cm⁻¹, moving the atoms mostly perpendicular to c, with 45% of its kinetic energy on Bi, 42% on Sr (31% on Sr3) and 10% on As. Under 40 cm⁻¹ the fit can be off by tens of cm⁻¹, and can hide a weak instability. A mode can be low because its atoms are heavy, so these shares needn't show which atom is held most loosely.", "At 600 K its phonons are strongly damped. Heat then also shifts their frequencies, which is left out, and can change the value by a third or more.", "A separate calculation of its harmonic spectrum, by frozen waves, found no imaginary mode at its own wavevectors."]}, "run_times": {"this_property": ["Drawing of randomly displaced supercells: 2 s on 4 vCPUs (AMD EPYC).", "r²SCAN+rVV10 single point, 120 runs: from 8 s (28 atoms, 8 k-points) to 37 s (35 atoms, 3×3×3 k-mesh) on 16 vCPUs (AMD EPYC), summing to 24 min.", "r²SCAN+rVV10 single point, 32 runs (21 atoms, 12 k-points): 16 to 26 s each on 4 vCPUs (AMD EPYC), summing to 12 min.", "r²SCAN DFPT permittivity and Born charges with their ground state (7 atoms, 147 k-points, 1,176-point k-mesh for the density and further k-points of its own for the field's response): 57 s on 16 vCPUs (AMD EPYC).", "phono3py and FourPhonon, phonon Boltzmann transport with three-phonon scattering and randomly sampled four-phonon processes, after a fit of force constants to given forces (7 atoms, 1,350 three-phonon q-points): 2.6 min on 16 vCPUs (Intel Xeon).", "Together these used 8.1 vCPU-hours."]}}